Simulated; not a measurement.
{"formula": "Ni2Rh2Zn", "space_group": "C2/m", "property": "electric field gradients and quadrupole couplings", "method": {"name": "r²SCAN", "program": "our DFT code", "known_error": "In our tests on 74 crystals, none a known magnet or with a U, 83 quadrupole couplings lay typically 10% from the measured ones, but small ones can be far off, and in four salts with nearly degenerate d orbitals Fe's Mössbauer splittings were mostly 1.6 to 3 times too large."}, "notes": ["The gradients are for atoms at rest. Vzz is the tensor's principal value of largest size. A coupling is the size of eQVzz/h, for the isotope's tabulated quadrupole moment Q (Stone, IAEA, INDC(NDS)-0833, 2021).", "The gradient at Ni is less sure than the known error says. In our repeats of gradients over 0.3 × 10²¹ V/m² that passed our other checks, our DFT code's and VASP's sizes differed by over a quarter at 17 of 48 sites of Ni and 12 of 44 of Ir, against 4% of all others.", "The gradients are those of the magnetic state, whose order, uneven filling of the orbitals or slight distortion can give a site a gradient or an asymmetry that the structure's symmetry forbids. Where it makes a site's atoms differ, the largest is given. An NQR line leaves out the hyperfine field of that order, which would split it.", "The remaining notes are on the crystal's structure and ground state.", "r²SCAN can give a metal moments that are too large, or that the real one lacks, and can choose the wrong order."], "caution": "Some of these results are doubtful; see the notes after them.", "structure": {"cell": {"a": 8.098, "b": 3.687, "c": 5.784, "beta": 133.79}, "sites": [["Ni", "4i", 0.1976, 0, 0.5965], ["Rh", "4i", 0.405, 0, 0.2064], ["Zn", "2a", 0, 0, 0]], "relaxed_in": "r²SCAN", "starting_structure": "a calculated one from the Alexandria database"}, "values": {"sites": {"Ni": {"Vzz_1e21_V_per_m2": -1.48, "asymmetry": 0.72, "isotope": "61Ni", "quadrupole_coupling_size_MHz": 5.79, "highest_NQR_line_MHz": 3.14}, "Rh": {"Vzz_1e21_V_per_m2": -1.2, "asymmetry": 0.51}, "Zn": {"Vzz_1e21_V_per_m2": 2.1, "asymmetry": 0.57, "Vzz_axis": "at 78° to its shortest bond (to Rh)", "isotope": "67Zn", "quadrupole_coupling_size_MHz": 6.19, "highest_NQR_line_MHz": 1.76}}}, "ground_state": {"method": "r²SCAN", "program": "our DFT code", "energy_above_hull_meV_per_atom": 66, "magnetic_order": "ferromagnetic"}, "notes_on_the_results": {"notes": ["At Ni and Rh, a coarser mesh of k-points may change the gradient by up to a quarter, or by 0.04 × 10²¹ V/m² where it is small."]}, "run_times": {"this_property": ["Our DFT code, r²SCAN single point with electric field gradients, 2 runs (5 atoms, spin-polarised): 55 s (3,072 k-points) and 67 s (6,000 k-points) on 16 vCPUs (AMD EPYC)."]}}